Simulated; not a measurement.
{"material": "amorphous SiO₂/largely crystalline HfO₂ with an oxide layer of 75% Ag and 25% B", "family": "dipole layers between amorphous silica and largely crystalline hafnia", "design": {"dopant": "B", "codopant": "Ag", "share": 75}, "added_cations_1e14_per_cm2": {"Ag": 5.44, "B": 1.81}, "method": "Learned potentials made this structure. NEP89 quenched the two films, and PET-MAD relaxed them, and then, with every mass set to 25 u, melted the middle of the stack at 5000 K, held it at 3200 K for 4.5 ps, cooled it to 1400 K in 9 ps and then to 100 K, and relaxed it. r²SCAN at 500 eV (PAW, Γ point, dipole correction) then relaxed it for up to 12 steps, towards 0.12 eV/Å. Atoms tagged 0 stayed where the potentials put them, and those tagged 2 moved as one body. The undoped stacks' and crystalline oxides' values were calculated beforehand in the DFT code, with the same PAW files. A threshold shift is the vacuum step of a blank, which is the same stack with a layer of HfO₂, less this stack's.", "check_against_measurements": "This method missed its check: for six elements, differences between mean shifts were 0.32 V off, where 0.25 was allowed and predicting no change gives 0.44. That supports a large change's direction, and not its size. The other quantities are unchecked. No measured shift was compared for Ag. No measured shift was compared for B.", "limits": "There is no silicon channel, gate metal or fixed charge, and the layer was put at the interface by hand. The potentials have no explicit long-range electrostatics. PET-MAD's energies favour large dipoles more than r²SCAN's do, so it probably exaggerates differences between layers. The slab's free faces can set its gap. The melt's height is fixed by an assumed volume for each oxide, which the added thickness mostly repeats.", "note": "This is one small glass. Its step scatters from glass to glass by 0.6 to 1.2 V, depending on the layer, so only the mean of many is a prediction. A state's shares are as the DFT code divides it among the atoms, and another division would give other shares.", "zero_of_the_shifts": "The blank only adds HfO₂ to HfO₂, which should shift nothing, yet its vacuum step lies 0.26 ± 0.05 V from that of the stack with no layer, for an unknown cause. So the zero of these shifts is unsure by about that much, and those from the blank were mostly more negative than the measured ones.", "threshold_shift_of_all_cells_V": {"mean": -0.777, "standard_error": 0.094, "cells": 124, "mean_from_the_stack_with_no_layer": -0.51}, "r2SCAN": {"vacuum_step_hafnia_less_silica_eV": -0.829, "slab_gap_eV": 2.325, "highest_filled_state_shares": {"Si": 0.01, "O": 0.45, "Hf": 0.02, "Ag": 0.53, "B": 0.0}, "lowest_empty_state_shares": {"Si": 0.04, "O": 0.45, "Hf": 0.05, "Ag": 0.46, "B": 0.01}, "threshold_shift_V": -0.544, "largest_force_left_eV_per_angstrom": 0.053, "dopants": {"Ag": {"effective_coordination_number": 3.42, "oxygen_bond_angstrom": 2.353, "share_of_its_oxygens_on_Si": 0.5, "share_of_its_oxygens_on_Hf": 0.72}, "B": {"effective_coordination_number": 2.97, "oxygen_bond_angstrom": 1.377, "share_of_its_oxygens_on_Si": 0.17, "share_of_its_oxygens_on_Hf": 0.83}}, "Si_O_Si_bridges": 43, "oxygens_on_one_Si": 10, "O_O_bonds": 0}, "structure_from_the_learned_potentials": {"cell_angstrom": [10.5, 10.5, 28.0], "elements": "Si Si Si O Si O Si O O O O Si Si Si Si O O Si O Si Si O O Si O Si O O Si O O Si O Si O Si Si O Si Si Si O O O O O O O O Si O O O O Si O O O O O O O O O O O O O O O O O O Hf Hf O O O O O O O O O Hf O O O O O O O O Hf O O O Hf O Hf O O Hf O Hf Hf Hf O O O Hf O O Hf Hf O O Hf O O Hf Hf O O O Hf Hf O O Hf Hf O Hf O O O O Hf Hf O O Hf O O Ag O O Ag O O B Ag O Ag O B Ag Ag", "tags": "10111100011101110101110110100110100001000111000001010100100100000101011121111211211122212221211122121122112222222211222211212111121121211212122111111111111111", "positions_angstrom": [[10.347, 6.68, 11.949], [4.583, 10.281, 5.927], [2.897, 7.715, 12.209], [1.3, 0.73, 11.233], [9.66, 6.914, 14.951], [8.517, 4.09, 9.819], [7.96, 3.932, 8.312], [3.571, 0.845, 5.169], [2.392, 4.998, 7.431], [1.667, 2.829, 12.826], [5.732, 6.764, 9.499], [4.512, 6.059, 10.289], [2.43, 1.911, 5.686], [5.015, 3.136, 15.778], [4.871, 2.898, 10.306], [2.942, 0.375, 9.416], [4.439, 0.126, 7.53], [1.762, 2.311, 11.328], [9.932, 1.533, 7.185], [9.675, 3.75, 10.926], [7.803, 1.511, 11.103], [1.49, 6.895, 12.174], [4.771, 2.489, 8.707], [1.876, 10.037, 10.287], [4.948, 4.516, 10.588], [3.667, 1.329, 8.331], [3.156, 6.269, 9.485], [2.744, 3.464, 5.257], [8.448, 7.494, 6.484], [1.877, 1.24, 15.676], [7.621, 0.355, 12.178], [3.612, 7.319, 6.214], [4.45, 3.354, 17.267], [7.721, 10.218, 5.745], [0.664, 5.128, 5.565], [2.115, 6.365, 8.262], [6.062, 6.389, 7.952], [8.107, 6.527, 15.351], [2.249, 4.91, 5.806], [8.604, 1.15, 8.039], [9.87, 1.815, 5.581], [3.371, 2.524, 10.903], [9.744, 7.546, 10.674], [10.025, 5.107, 11.73], [9.361, 3.34, 5.244], [0.924, 1.578, 5.116], [7.606, 2.42, 7.854], [9.434, 7.773, 7.761], [8.337, 8.736, 5.443], [10.326, 7.841, 9.164], [4.711, 6.505, 7.092], [6.244, 4.225, 15.562], [7.852, 10.403, 7.358], [6.263, 2.224, 10.829], [9.651, 4.77, 5.987], [9.295, 4.494, 7.56], [0.701, 6.494, 8.953], [6.132, 10.405, 5.4], [3.072, 6.178, 5.158], [4.165, 6.754, 11.722], [4.128, 8.732, 5.628], [7.008, 7.414, 7.177], [8.808, 6.131, 5.653], [6.715, 4.896, 7.942], [2.352, 7.602, 7.223], [5.103, 6.602, 14.642], [8.712, 0.802, 5.002], [0.759, 9.203, 9.387], [2.51, 1.845, 7.313], [8.564, 1.002, 9.683], [2.702, 8.988, 11.235], [0.636, 3.142, 10.444], [8.523, 1.681, 22.925], [3.2, 6.806, 18.821], [8.42, 0.153, 18.739], [4.356, 5.156, 19.398], [9.082, 0.568, 16.982], [8.493, 3.432, 20.97], [1.96, 1.844, 18.751], [6.977, 2.028, 18.844], [0.838, 8.667, 22.998], [9.356, 8.802, 19.112], [7.042, 7.824, 17.615], [9.651, 3.505, 17.438], [4.647, 5.17, 21.455], [8.526, 8.674, 22.934], [8.49, 10.421, 20.978], [1.686, 3.645, 16.799], [5.767, 3.423, 21.158], [3.277, 1.674, 22.937], [8.496, 6.932, 20.969], [3.68, 10.101, 17.32], [0.523, 6.926, 21.169], [3.157, 3.51, 18.735], [4.44, 8.558, 19.33], [1.838, 8.47, 19.119], [3.278, 8.665, 22.925], [7.237, 6.923, 22.551], [10.222, 8.342, 15.571], [9.903, 5.178, 21.456], [8.841, 2.63, 11.771], [5.091, 8.856, 15.317], [7.231, 3.427, 22.551], [3.244, 6.903, 20.977], [5.226, 8.87, 17.441], [2.637, 10.38, 18.909], [9.903, 8.673, 21.468], [3.237, 10.426, 20.98], [3.238, 3.414, 20.971], [3.276, 5.161, 22.931], [9.904, 1.675, 21.463], [0.836, 1.676, 22.993], [0.834, 5.176, 22.989], [7.234, 10.425, 22.559], [8.273, 6.865, 18.87], [4.621, 6.899, 17.268], [0.515, 3.425, 21.172], [1.988, 10.421, 22.568], [6.088, 8.671, 22.982], [0.516, 10.423, 21.185], [8.325, 3.569, 18.88], [6.417, 6.113, 16.286], [6.082, 5.174, 22.98], [0.164, 5.65, 15.366], [8.524, 5.182, 22.922], [0.455, 5.141, 17.474], [1.668, 2.925, 14.797], [4.638, 1.5, 19.273], [5.61, 1.662, 15.524], [1.986, 6.917, 22.562], [0.455, 8.401, 17.521], [1.808, 6.893, 17.17], [4.646, 1.675, 21.46], [9.708, 6.788, 17.572], [6.084, 1.68, 22.984], [9.594, 1.703, 19.314], [6.331, 10.439, 18.35], [4.654, 8.669, 21.458], [0.378, 1.709, 17.151], [5.762, 10.424, 21.174], [9.578, 5.163, 19.394], [1.987, 3.421, 22.559], [5.769, 6.92, 21.16], [1.872, 5.094, 18.94], [9.301, 0.179, 14.642], [0.906, 10.327, 17.742], [9.661, 7.137, 13.32], [6.662, 1.012, 13.872], [10.256, 2.396, 15.187], [7.269, 5.196, 18.115], [4.598, 7.865, 14.537], [4.337, 4.855, 13.16], [3.759, 3.49, 14.752], [8.239, 3.183, 15.084], [3.447, 8.122, 13.703], [5.879, 1.2, 18.781], [3.764, 0.294, 15.043], [2.583, 6.062, 15.176]]}, "structure_after_r2SCAN": {"cell_angstrom": [10.5, 10.5, 28.0], "elements": "Si Si Si O Si O Si O O O O Si Si Si Si O O Si O Si Si O O Si O Si O O Si O O Si O Si O Si Si O Si Si Si O O O O O O O O Si O O O O Si O O O O O O O O O O O O O O O O O O Hf Hf O O O O O O O O O Hf O O O O O O O O Hf O O O Hf O Hf O O Hf O Hf Hf Hf O O O Hf O O Hf Hf O O Hf O O Hf Hf O O O Hf Hf O O Hf Hf O Hf O O O O Hf Hf O O Hf O O Ag O O Ag O O B Ag O Ag O B Ag Ag", "tags": "10111100011101110101110110100110100001000111000001010100100100000101011121111211211122212221211122121122112222222211222211212111121121211212122111111111111111", "positions_angstrom": [[10.185, 6.678, 11.887], [4.583, 10.281, 5.927], [2.73, 7.722, 12.113], [1.235, 0.739, 11.159], [9.213, 6.912, 14.799], [8.462, 4.1, 9.821], [7.96, 3.932, 8.312], [3.571, 0.845, 5.169], [2.392, 4.998, 7.431], [1.446, 2.863, 12.707], [5.717, 6.768, 9.502], [4.491, 6.07, 10.297], [2.43, 1.911, 5.686], [4.561, 3.126, 15.654], [4.831, 2.911, 10.308], [2.918, 0.376, 9.389], [4.439, 0.126, 7.53], [1.676, 2.325, 11.238], [9.932, 1.533, 7.185], [9.639, 3.729, 10.888], [7.754, 1.511, 11.105], [1.312, 6.928, 12.143], [4.771, 2.489, 8.707], [1.804, 10.056, 10.208], [4.911, 4.525, 10.584], [3.667, 1.329, 8.331], [3.154, 6.257, 9.467], [2.744, 3.464, 5.257], [8.448, 7.494, 6.484], [1.4, 1.243, 15.544], [7.532, 0.379, 12.204], [3.612, 7.319, 6.214], [3.981, 3.324, 17.139], [7.721, 10.218, 5.745], [0.664, 5.128, 5.565], [2.115, 6.365, 8.262], [6.062, 6.389, 7.952], [7.651, 6.54, 15.154], [2.249, 4.91, 5.806], [8.604, 1.15, 8.039], [9.87, 1.815, 5.581], [3.306, 2.542, 10.877], [9.64, 7.548, 10.599], [9.985, 5.089, 11.679], [9.361, 3.34, 5.244], [0.924, 1.578, 5.116], [7.606, 2.42, 7.854], [9.434, 7.773, 7.761], [8.337, 8.736, 5.443], [10.303, 7.852, 9.142], [4.711, 6.505, 7.092], [5.773, 4.234, 15.431], [7.852, 10.403, 7.358], [6.222, 2.239, 10.836], [9.651, 4.77, 5.987], [9.295, 4.494, 7.56], [0.709, 6.521, 8.964], [6.132, 10.405, 5.4], [3.072, 6.178, 5.158], [4.032, 6.766, 11.702], [4.128, 8.732, 5.628], [7.008, 7.414, 7.177], [8.808, 6.131, 5.653], [6.715, 4.896, 7.942], [2.352, 7.602, 7.223], [4.698, 6.614, 14.49], [8.712, 0.802, 5.002], [0.677, 9.248, 9.313], [2.51, 1.845, 7.313], [8.522, 0.992, 9.684], [2.602, 8.95, 11.087], [0.567, 3.134, 10.308], [7.915, 1.684, 22.759], [2.652, 6.812, 18.648], [7.861, 0.161, 18.562], [3.788, 5.16, 19.225], [8.56, 0.551, 16.816], [7.885, 3.435, 20.804], [1.413, 1.843, 18.573], [6.402, 2.054, 18.665], [0.23, 8.67, 22.832], [8.808, 8.804, 18.958], [6.531, 7.824, 17.463], [9.144, 3.49, 17.281], [4.039, 5.172, 21.289], [7.918, 8.676, 22.768], [7.882, 10.424, 20.812], [1.216, 3.666, 16.656], [5.159, 3.426, 20.992], [2.669, 1.677, 22.771], [7.888, 6.934, 20.803], [3.143, 10.062, 17.117], [-0.085, 6.929, 21.003], [2.606, 3.513, 18.538], [3.871, 8.576, 19.169], [1.289, 8.475, 18.965], [2.671, 8.668, 22.759], [6.629, 6.926, 22.385], [9.735, 8.351, 15.417], [9.295, 5.18, 21.29], [8.822, 2.609, 11.741], [4.816, 8.859, 15.213], [6.624, 3.43, 22.385], [2.636, 6.906, 20.811], [4.713, 8.873, 17.304], [2.115, 10.374, 18.721], [9.295, 8.675, 21.302], [2.63, 10.429, 20.814], [2.63, 3.417, 20.805], [2.669, 5.163, 22.765], [9.296, 1.678, 21.297], [0.228, 1.678, 22.827], [0.226, 5.178, 22.823], [6.626, 10.428, 22.393], [7.755, 6.868, 18.711], [4.094, 6.913, 17.096], [-0.093, 3.428, 21.006], [1.38, 10.424, 22.402], [5.48, 8.673, 22.816], [-0.092, 10.425, 21.019], [7.786, 3.562, 18.707], [5.96, 6.142, 16.128], [5.474, 5.177, 22.814], [-0.302, 5.648, 15.228], [7.916, 5.184, 22.756], [-0.074, 5.139, 17.31], [1.218, 2.929, 14.68], [4.067, 1.478, 19.104], [5.151, 1.655, 15.372], [1.378, 6.92, 22.396], [-0.079, 8.409, 17.378], [1.281, 6.903, 17.011], [4.038, 1.677, 21.295], [9.186, 6.786, 17.411], [5.476, 1.683, 22.818], [9.011, 1.708, 19.154], [5.78, 10.45, 18.201], [4.047, 8.672, 21.292], [-0.14, 1.695, 16.976], [5.154, 10.427, 21.008], [9.015, 5.158, 19.23], [1.379, 3.424, 22.394], [5.161, 6.922, 20.994], [1.317, 5.105, 18.78], [8.901, 0.123, 14.416], [0.384, 10.326, 17.57], [9.347, 7.124, 13.17], [6.294, 1.008, 13.772], [9.788, 2.422, 15.009], [6.765, 5.201, 17.924], [4.28, 7.905, 14.42], [3.866, 4.853, 13.095], [3.3, 3.479, 14.647], [7.771, 3.205, 14.966], [3.177, 8.246, 13.588], [5.32, 1.211, 18.621], [3.303, 0.29, 14.832], [2.164, 6.115, 15.064]]}, "run_times": ["melt and quench of 2 cells with the learned potential PET-MAD, 64 runs (158 atoms): 3,214 to 6,331 s each on 4 vCPUs (AMD EPYC, Intel Xeon).", "r²SCAN relaxation, 126 runs (158 atoms): 135 to 856 s each on 16 vCPUs (AMD EPYC, Intel Xeon).", "HSE06 single point, 4 runs (158 atoms): 378 to 540 s each on 16 vCPUs (AMD EPYC)."]}